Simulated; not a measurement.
{"material": "amorphous SiO₂/largely crystalline HfO₂ with an oxide layer of 75% Sr and 25% Y", "family": "dipole layers between amorphous silica and largely crystalline hafnia", "design": {"dopant": "Y", "codopant": "Sr", "share": 75}, "added_cations_1e14_per_cm2": {"Sr": 5.44, "Y": 1.81}, "method": "Learned potentials made this structure. NEP89 quenched the two films, and PET-MAD relaxed them, and then, with every mass set to 25 u, melted the middle of the stack at 5000 K, held it at 3200 K for 4.5 ps, cooled it to 1400 K in 9 ps and then to 100 K, and relaxed it. r²SCAN at 500 eV (PAW, Γ point, dipole correction) then relaxed it for up to 12 steps, towards 0.12 eV/Å. Atoms tagged 0 stayed where the potentials put them, and those tagged 2 moved as one body. The undoped stacks' and crystalline oxides' values were calculated beforehand in the DFT code, with the same PAW files. A threshold shift is the vacuum step of a blank, which is the same stack with a layer of HfO₂, less this stack's.", "check_against_measurements": "This method missed its check: for six elements, differences between mean shifts were 0.32 V off, where 0.25 was allowed and predicting no change gives 0.44. That supports a large change's direction, and not its size. The other quantities are unchecked. Measured with Sr alone, in other stacks: the most negative of five caps of unknown dose (Kirsch et al., Applied Physics Letters, 2008), whose shifts were 0.25 to 0.6 V in size (Sivasubramani et al., VLSI Symposium 2007). Measured with Y alone, in other stacks: −0.14 V for 0.1 nm of its oxide, and −0.22 V for 0.7 nm (Zheng et al., IEEE Transactions on Electron Devices, 2022).", "limits": "There is no silicon channel, gate metal or fixed charge, and the layer was put at the interface by hand. The potentials have no explicit long-range electrostatics. PET-MAD's energies favour large dipoles more than r²SCAN's do, so it probably exaggerates differences between layers. The slab's free faces can set its gap. The melt's height is fixed by an assumed volume for each oxide, which the added thickness mostly repeats.", "note": "This is one small glass. Its step scatters from glass to glass by 0.6 to 1.2 V, depending on the layer, so only the mean of many is a prediction. A state's shares are as the DFT code divides it among the atoms, and another division would give other shares.", "zero_of_the_shifts": "The blank only adds HfO₂ to HfO₂, which should shift nothing, yet its vacuum step lies 0.26 ± 0.05 V from that of the stack with no layer, for an unknown cause. So the zero of these shifts is unsure by about that much, and those from the blank were mostly more negative than the measured ones.", "threshold_shift_of_all_cells_V": {"mean": -1.021, "standard_error": 0.069, "cells": 126, "mean_from_the_stack_with_no_layer": -0.76}, "r2SCAN": {"vacuum_step_hafnia_less_silica_eV": 0.052, "slab_gap_eV": 3.515, "highest_filled_state_shares": {"O": 0.94, "Si": 0.0, "Hf": 0.05, "Sr": 0.01, "Y": 0.0}, "lowest_empty_state_shares": {"O": 0.61, "Si": 0.38, "Hf": 0.0, "Sr": 0.01, "Y": 0.0}, "threshold_shift_V": -1.319, "largest_force_left_eV_per_angstrom": 0.098, "dopants": {"Sr": {"effective_coordination_number": 5.52, "oxygen_bond_angstrom": 2.552, "share_of_its_oxygens_on_Si": 0.47, "share_of_its_oxygens_on_Hf": 0.6}, "Y": {"effective_coordination_number": 5.2, "oxygen_bond_angstrom": 2.266, "share_of_its_oxygens_on_Si": 0.64, "share_of_its_oxygens_on_Hf": 0.45}}, "Si_O_Si_bridges": 41, "oxygens_on_one_Si": 14, "O_O_bonds": 0}, "structure_from_the_learned_potentials": {"cell_angstrom": [10.5, 10.5, 29.0], "elements": "O O Si O O O O O O Si Si O Si Si Si O O O Si O O O Si O O O Si Si O O Si O O O Si O Si O O Si O O O O O Si O Si O Si Si O O Si Si Si O O O O O Si O O O O Si Si O O O O Hf O O Hf Hf O O Hf O O O Hf O O O O O O O O O Hf O O O Hf Hf O O Hf O Hf O O Hf O Hf O Hf O O O Hf O Hf Hf O O O O O Hf Hf O Hf Hf Hf Hf O O O O O O Hf O O O O Hf O O O Sr O Sr O O Sr O Sr O Sr Y Y O O O Sr", "tags": "01111011100000101111101111100001011011100010001001100011011011101101010121122121111122211211222211222111122221212111122222112112111111221122222211111111111111111", "positions_angstrom": [[4.499, 5.243, 7.974], [1.945, 2.437, 9.609], [4.771, 5.798, 13.748], [2.474, 8.142, 14.437], [3.397, 7.06, 9.844], [5.368, 9.921, 7.804], [6.486, 10.126, 13.527], [9.033, 7.588, 12.67], [9.086, 4.918, 10.892], [0.792, 3.009, 8.624], [7.914, 2.068, 6.35], [8.447, 5.785, 8.483], [2.76, 0.124, 5.61], [0.438, 2.083, 5.84], [8.785, 6.228, 9.994], [2.792, 8.955, 5.196], [2.552, 2.69, 12.126], [10.005, 7.272, 10.195], [8.874, 3.337, 10.592], [7.496, 7.037, 10.6], [5.931, 8.769, 16.944], [0.823, 3.657, 5.455], [3.815, 8.402, 10.626], [6.219, 0.858, 9.841], [10.356, 9.537, 11.575], [7.286, 3.158, 10.251], [9.328, 2.68, 13.449], [3.788, 9.513, 7.997], [1.086, 4.467, 7.906], [6.609, 2.054, 5.345], [2.963, 7.455, 6.027], [5.416, 5.547, 10.375], [4.731, 3.863, 5.72], [4.496, 4.264, 13.984], [4.048, 5.606, 9.504], [4.02, 1.155, 5.191], [3.016, 3.098, 10.66], [3.139, 7.9, 17.146], [6.113, 6.225, 12.846], [8.201, 5.135, 7.026], [9.337, 1.757, 5.597], [6.716, 5.608, 6.457], [8.181, 1.648, 14.077], [8.079, 3.522, 7.054], [2.84, 0.066, 7.229], [6.01, 0.874, 8.22], [5.637, 1.587, 15.007], [5.057, 2.26, 5.878], [9.622, 5.495, 6.256], [6.591, 1.212, 13.801], [6.06, 2.225, 10.778], [3.342, 8.028, 7.504], [1.396, 0.926, 5.15], [5.08, 5.308, 6.445], [2.478, 7.56, 12.962], [8.013, 5.214, 16.781], [7.493, 1.018, 7.541], [5.359, 8.166, 11.13], [4.755, 6.617, 15.154], [1.676, 6.366, 6.044], [2.96, 4.642, 10.176], [6.082, 6.675, 11.3], [9.849, 3.0, 9.354], [4.261, 6.503, 5.646], [3.578, 9.625, 9.607], [9.007, 5.741, 17.978], [0.707, 5.04, 6.393], [10.264, 7.958, 11.688], [0.707, 1.94, 7.422], [4.578, 2.705, 10.4], [5.08, 1.998, 7.49], [6.258, 1.896, 12.318], [9.1, 4.784, 22.312], [2.546, 2.252, 19.044], [5.356, 2.421, 19.52], [3.849, 2.198, 23.417], [7.349, 2.198, 23.419], [0.211, 7.987, 18.581], [5.598, 6.147, 23.792], [9.254, 7.809, 17.185], [1.151, 5.656, 17.646], [3.847, 5.289, 17.913], [0.752, 2.643, 17.235], [5.088, 7.031, 17.133], [0.345, 8.921, 22.036], [9.101, 3.342, 23.841], [3.848, 8.92, 22.033], [0.134, 7.553, 15.706], [9.192, 5.379, 20.313], [3.852, 6.198, 21.833], [1.0, 7.113, 12.421], [2.919, 8.788, 11.93], [7.343, 8.919, 22.034], [9.093, 10.033, 22.319], [7.346, 6.2, 21.833], [9.094, 0.898, 23.791], [6.57, 5.561, 17.567], [0.477, 6.212, 19.571], [5.596, 10.037, 22.322], [7.353, 3.67, 22.025], [2.098, 3.34, 23.835], [2.08, 9.034, 18.573], [3.59, 0.077, 17.836], [1.877, 6.756, 15.967], [8.511, 10.478, 19.876], [0.349, 6.201, 21.832], [5.601, 4.786, 22.31], [5.597, 0.902, 23.798], [0.345, 7.444, 23.422], [7.918, 7.804, 18.963], [3.847, 7.444, 23.422], [6.952, 1.049, 17.935], [9.092, 8.588, 23.846], [5.671, 5.071, 20.249], [2.208, 3.942, 17.994], [2.26, 10.2, 20.182], [7.416, 6.002, 19.594], [0.347, 2.197, 23.415], [2.096, 6.145, 23.788], [3.851, 3.669, 22.023], [2.097, 0.898, 23.789], [0.344, 0.95, 21.832], [3.209, 3.074, 16.466], [7.28, 1.729, 19.845], [7.343, 7.444, 23.423], [2.018, 4.826, 20.035], [2.192, 1.217, 16.807], [2.096, 10.032, 22.317], [7.026, 9.608, 18.521], [3.902, 6.107, 19.785], [0.917, 10.356, 17.554], [8.712, 2.834, 19.344], [2.262, 7.374, 19.824], [3.572, 6.399, 12.755], [3.854, 0.95, 21.834], [2.096, 8.587, 23.844], [4.011, 0.999, 19.696], [1.514, 5.271, 14.719], [7.344, 0.95, 21.835], [0.349, 3.67, 22.021], [5.594, 8.591, 23.85], [2.1, 4.784, 22.31], [9.097, 6.147, 23.79], [5.599, 3.344, 23.836], [5.204, 7.413, 19.141], [1.377, 0.539, 12.657], [9.299, 2.349, 11.803], [4.589, 9.804, 15.183], [7.968, 3.715, 16.333], [5.652, 10.237, 20.095], [7.703, 9.547, 11.649], [8.523, 9.563, 17.025], [5.639, 3.071, 16.937], [8.265, 6.43, 15.714], [9.013, 1.552, 16.575], [9.765, 6.094, 14.072], [2.556, 3.297, 14.292], [8.992, 4.215, 13.619], [0.243, 2.217, 14.039], [2.548, 0.919, 14.894], [0.16, 1.443, 19.526]]}, "structure_after_r2SCAN": {"cell_angstrom": [10.5, 10.5, 29.0], "elements": "O O Si O O O O O O Si Si O Si Si Si O O O Si O O O Si O O O Si Si O O Si O O O Si O Si O O Si O O O O O Si O Si O Si Si O O Si Si Si O O O O O Si O O O O Si Si O O O O Hf O O Hf Hf O O Hf O O O Hf O O O O O O O O O Hf O O O Hf Hf O O Hf O Hf O O Hf O Hf O Hf O O O Hf O Hf Hf O O O O O Hf Hf O Hf Hf Hf Hf O O O O O O Hf O O O O Hf O O O Sr O Sr O O Sr O Sr O Sr Y Y O O O Sr", "tags": "01111011100000101111101111100001011011100010001001100011011011101101010121122121111122211211222211222111122221212111122222112112111111221122222211111111111111111", "positions_angstrom": [[4.499, 5.243, 7.974], [1.956, 2.452, 9.596], [4.75, 5.857, 13.762], [2.431, 8.239, 14.414], [3.399, 7.069, 9.835], [5.368, 9.921, 7.804], [6.492, 10.184, 13.562], [9.034, 7.64, 12.646], [9.084, 4.936, 10.878], [0.792, 3.009, 8.624], [7.914, 2.068, 6.35], [8.447, 5.785, 8.483], [2.76, 0.124, 5.61], [0.438, 2.083, 5.84], [8.782, 6.248, 9.993], [2.792, 8.955, 5.196], [2.552, 2.69, 12.134], [9.999, 7.295, 10.175], [8.87, 3.358, 10.58], [7.491, 7.05, 10.595], [5.921, 8.868, 16.936], [0.823, 3.657, 5.455], [3.813, 8.41, 10.622], [6.208, 0.872, 9.835], [10.369, 9.574, 11.554], [7.289, 3.165, 10.218], [9.334, 2.751, 13.442], [3.788, 9.513, 7.997], [1.086, 4.467, 7.906], [6.609, 2.054, 5.345], [2.963, 7.455, 6.027], [5.422, 5.562, 10.367], [4.731, 3.863, 5.72], [4.459, 4.326, 13.999], [4.05, 5.611, 9.51], [4.02, 1.155, 5.191], [3.013, 3.101, 10.671], [3.1, 8.035, 17.119], [6.097, 6.242, 12.845], [8.201, 5.135, 7.026], [9.337, 1.757, 5.597], [6.716, 5.608, 6.457], [8.203, 1.712, 14.083], [8.079, 3.522, 7.054], [2.84, 0.066, 7.229], [6.01, 0.874, 8.22], [5.665, 1.686, 15.006], [5.057, 2.26, 5.878], [9.622, 5.495, 6.256], [6.616, 1.272, 13.814], [6.065, 2.242, 10.771], [3.342, 8.028, 7.504], [1.396, 0.926, 5.15], [5.08, 5.308, 6.445], [2.461, 7.611, 12.96], [7.96, 5.348, 16.784], [7.493, 1.018, 7.541], [5.358, 8.18, 11.121], [4.737, 6.702, 15.149], [1.676, 6.366, 6.044], [2.966, 4.65, 10.191], [6.08, 6.69, 11.3], [9.849, 3.004, 9.345], [4.261, 6.503, 5.646], [3.582, 9.632, 9.599], [8.963, 5.869, 17.974], [0.707, 5.04, 6.393], [10.268, 7.995, 11.662], [0.707, 1.94, 7.422], [4.577, 2.71, 10.41], [5.08, 1.998, 7.49], [6.29, 1.918, 12.306], [9.086, 4.942, 22.329], [2.52, 2.373, 19.032], [5.324, 2.552, 19.532], [3.834, 2.355, 23.434], [7.334, 2.356, 23.436], [0.187, 8.114, 18.588], [5.583, 6.304, 23.809], [9.214, 7.938, 17.2], [1.119, 5.786, 17.651], [3.808, 5.426, 17.909], [0.728, 2.784, 17.231], [5.043, 7.148, 17.134], [0.33, 9.078, 22.053], [9.087, 3.5, 23.858], [3.834, 9.077, 22.05], [0.098, 7.675, 15.711], [9.182, 5.509, 20.321], [3.838, 6.356, 21.85], [0.999, 7.153, 12.391], [2.916, 8.822, 11.913], [7.328, 9.076, 22.051], [9.078, 10.19, 22.336], [7.332, 6.358, 21.85], [9.079, 1.056, 23.808], [6.53, 5.689, 17.58], [0.472, 6.354, 19.594], [5.582, 10.194, 22.339], [7.338, 3.827, 22.042], [2.083, 3.497, 23.852], [2.057, 9.16, 18.59], [3.572, 0.197, 17.852], [1.826, 6.87, 15.982], [8.484, 10.622, 19.866], [0.334, 6.358, 21.849], [5.586, 4.944, 22.327], [5.582, 1.059, 23.815], [0.331, 7.601, 23.439], [7.881, 7.932, 18.974], [3.832, 7.602, 23.439], [6.899, 1.169, 17.935], [9.078, 8.746, 23.863], [5.658, 5.22, 20.259], [2.176, 4.071, 17.998], [2.234, 10.335, 20.194], [7.41, 6.131, 19.615], [0.332, 2.354, 23.433], [2.082, 6.302, 23.805], [3.836, 3.826, 22.04], [2.082, 1.055, 23.806], [0.33, 1.107, 21.849], [3.175, 3.196, 16.464], [7.249, 1.853, 19.855], [7.328, 7.601, 23.44], [1.997, 4.956, 20.041], [2.17, 1.338, 16.843], [2.082, 10.189, 22.334], [6.983, 9.736, 18.523], [3.885, 6.224, 19.8], [0.887, 10.49, 17.583], [8.669, 2.948, 19.3], [2.246, 7.504, 19.827], [3.558, 6.455, 12.764], [3.84, 1.107, 21.852], [2.082, 8.745, 23.862], [3.983, 1.132, 19.72], [1.477, 5.39, 14.719], [7.329, 1.107, 21.852], [0.334, 3.827, 22.038], [5.579, 8.748, 23.868], [2.086, 4.941, 22.327], [9.082, 6.304, 23.807], [5.585, 3.502, 23.854], [5.138, 7.556, 19.134], [1.378, 0.541, 12.756], [9.286, 2.392, 11.804], [4.574, 9.926, 15.214], [7.916, 3.854, 16.316], [5.63, 10.378, 20.102], [7.718, 9.584, 11.706], [8.501, 9.693, 17.041], [5.607, 3.174, 16.942], [8.219, 6.561, 15.715], [8.973, 1.688, 16.635], [9.727, 6.178, 14.106], [2.502, 3.384, 14.305], [9.001, 4.286, 13.609], [0.262, 2.309, 14.016], [2.544, 1.023, 14.93], [0.136, 1.57, 19.548]]}, "run_times": ["melt and quench of 2 cells with the learned potential PET-MAD, 64 runs (161 atoms): 2,506 to 7,075 s each on 4 vCPUs (AMD EPYC, Intel Xeon).", "r²SCAN relaxation, 128 runs (161 atoms): 135 to 1,122 s each on 16 vCPUs (AMD EPYC, Intel Xeon).", "HSE06 single point, 4 runs (161 atoms): 545 to 1,214 s each on 16 vCPUs (AMD EPYC, Intel Xeon)."]}